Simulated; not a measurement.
{"guest": "S", "face": "Al(111)", "about": "S on the face and between the atoms under it. That bears on whether it gathers at the face of a growing film of Al, or is buried in it.", "coverage": "1 S atom in the cell, or 2.0 on each nm²", "method": "Plane-wave PAW DFT in VASP 6.6.1, with its usual datasets at 450 eV. rev-vdW-DF2 made the structures, from the proposals of the learned potential PET-MAD. RPBE, BEEF-vdW and r²SCAN+rVV10 are single points on those, with all lengths scaled to each one's own lattice. The face is an ideal one, in a small cell with no other defect, and energies are electronic unless they say otherwise. The slab is Al42, 11.7 Å thick with its lowest 14 atoms held, in a cell of 0.49 nm² by 25.2 Å. Its k-mesh is 3×3 for structures and 7×7 for energies, which are extrapolated from a Gaussian smearing of 0.2 eV, and have a dipole correction. The slab's runs have no spin, and each state was tested for a magnet from one start in rev-vdW-DF2. Against rev-vdW-DF2's, lengths are +0.6% in RPBE, -0.4% in BEEF-vdW, -1.3% in r²SCAN+rVV10. A depth is measured from the surface that a ball of radius 4 Å traces as it rolls over the film's nuclei. An atom is on the face where that is negative, shallow down to 2.15 Å, and deep from there to 4.3 Å.", "search": "PET-MAD relaxed 65 starts of the atom, on the face and under it, and found 5 minima that leave the other atoms on their sites. DFT relaxed the lowest few of each zone, and also started in up to three shallow holes where PET-MAD has no minimum. A zone's state is the lowest that ended there. Any structure in which whole planes of the film had slid was set aside, even if lower, since these values are for the unfaulted film. PET-MAD then tried 4 bands between near minima, and 48 pushes of the atom. A top is the highest saddle that DFT converged on the lowest route that was found between two states, and was followed down on both sides. A route may begin at any site on the face whose depth is less than −0.8 Å, since moves along the face are taken to be easier. A lower state or route may exist, and a hop this near the face needn't have the bulk's barrier. Last, as a test, each buried state with a film atom over 0.6 Å off its clean site was shaken at random, by about 0.08 Å an atom, and relaxed again. One such shake can miss an unstable state.", "known_errors": ["Our check against measurements, mostly quoted ones, had only lone atoms in pure metals, with no halogen and only two on a lattice site. It added the interstitials' zero-point energies. For the deepest H's energy against the enthalpy of solution in the bulk, in 14 cases (H), rev-vdW-DF2 was off by a mean 0.11 eV (24% of their mean size), and by 21% in the changes between them, which met our mark. The first figure is 42% in RPBE, 52% in BEEF-vdW and 23% in r²SCAN+rVV10. For the face's state against the deepest, beside the enthalpy of segregation, in 15 cases (C, S, Si and H), rev-vdW-DF2 was off by a mean 0.29 eV (23% of their mean size), and by 56% in the changes between them, which missed our mark. The first figure is 25% in RPBE, 25% in BEEF-vdW and 30% in r²SCAN+rVV10. Those on a lattice site were off by 0.70 eV (50%) and 0.75 eV (79%), against measurements that we had marked beforehand as weak.", "For the barriers against measured ones, most of which are of diffusion in the bulk and were set beside the inner hop's, in 15 cases (C, H, N and O), rev-vdW-DF2 was off by a mean 0.24 eV (18% of their mean size), and by 34% in the changes between them, which missed our mark. The first figure is 17% in RPBE, 19% in BEEF-vdW and 19% in r²SCAN+rVV10.", "In random samples, the differences between a case's states and tops moved by a mean 0.01 eV (1% of their mean size) and at most 0.10 eV, in 174 cases, with two more k-points each way in rev-vdW-DF2. Lone atoms' formation energies then moved by a mean 0.01 eV (1% of their mean size) and at most 0.14 eV, in 171 cases. The Bader charges' grid wasn't tested.", "Our DFT code, a second code with its own datasets, differed on the energies between states and tops by a mean 0.02 eV (1% of their mean size) and at most 0.14 eV, in 122 cases, and in r²SCAN+rVV10 by a mean 0.02 eV (1% of their mean size) and at most 0.15 eV, in 122 cases. It didn't repeat the formation energies.", "On lattice sites, a larger slab moved those differences in rev-vdW-DF2 by a mean 0.11 eV (13% of their mean size) and at most 0.53 eV, in 18 cases, and the formation energies by a mean 0.09 eV (5% of their mean size) and at most 0.59 eV, in 20 cases.", "Between the atoms, a larger slab moved those differences in rev-vdW-DF2 by a mean 0.08 eV (4% of their mean size) and at most 0.37 eV, in 9 cases, and the formation energies by a mean 0.05 eV (4% of their mean size) and at most 0.20 eV, in 9 cases.", "With three times the starts, on the same potential, 1 of 119 states and 1 of 15 tops were new or over 0.05 eV lower."], "states": {"on the face": {"formation_energy_eV": {"from": "H2S less H2, in the gas", "rev-vdW-DF2": -1.87, "RPBE": -1.45, "BEEF-vdW": -1.78, "r²SCAN+rVV10": -1.89, "range": "0.44 eV, 25% of their mean size", "signs": "agree"}, "in_rev-vdW-DF2": {"depth_Å": -1.92, "height_over_the_clean_face's_outermost_atoms_Å": 1.54, "nearest_neighbours_Å": {"Al": [2.35, 2.35, 2.35]}, "bader_charge_e": -1.53, "largest_move_of_a_film_atom_Å": 0.13, "strain_energy_of_the_film_without_its_guests_on_the_structures_mesh_eV": 0.15, "wavenumbers_cm-1": "195 201 283", "it_and_its_neighbours_Å": "S 0.00 0.00 1.54; Al 0.56 -1.68 0.00; Al 1.18 1.33 0.00; Al -1.74 0.36 0.00"}}, "shallow": {"formation_energy_eV": {"from": "H2S less H2, in the gas", "rev-vdW-DF2": 0.13, "RPBE": 0.91, "BEEF-vdW": 0.61, "r²SCAN+rVV10": 0.77, "range": "0.78 eV, 129% of their mean size", "signs": "agree"}, "energy_over_that_on_the_face_eV": {"rev-vdW-DF2": 2.0, "RPBE": 2.36, "BEEF-vdW": 2.39, "r²SCAN+rVV10": 2.65, "range": "0.65 eV, 28% of their mean size", "signs": "agree"}, "in_rev-vdW-DF2": {"depth_Å": 1.83, "height_over_the_clean_face's_outermost_atoms_Å": -1.1, "nearest_neighbours_Å": {"Al": [2.34, 2.34, 2.34, 2.39]}, "bader_charge_e": -1.85, "largest_move_of_a_film_atom_Å": 1.29, "strain_energy_of_the_film_without_its_guests_on_the_structures_mesh_eV": 1.38, "wavenumbers_cm-1": "207 216 302", "it_and_its_neighbours_Å": "S 0.00 0.00 -1.10; Al -1.84 0.34 -2.51; Al 0.63 -1.76 -2.51; Al 1.21 1.43 -2.51; Al 0.00 0.00 1.29"}}, "deep": {"formation_energy_eV": {"from": "H2S less H2, in the gas", "rev-vdW-DF2": 0.87, "RPBE": 1.73, "BEEF-vdW": 1.56, "r²SCAN+rVV10": 1.85, "range": "0.98 eV, 65% of their mean size", "signs": "agree"}, "energy_over_that_on_the_face_eV": {"rev-vdW-DF2": 2.74, "RPBE": 3.18, "BEEF-vdW": 3.33, "r²SCAN+rVV10": 3.74, "range": "1.00 eV, 31% of their mean size", "signs": "agree"}, "in_rev-vdW-DF2": {"depth_Å": 3.22, "height_over_the_clean_face's_outermost_atoms_Å": -2.57, "nearest_neighbours_Å": {"Al": [2.34, 2.34, 2.34, 2.36]}, "bader_charge_e": -1.74, "largest_move_of_a_film_atom_Å": 1.26, "strain_energy_of_the_film_without_its_guests_on_the_structures_mesh_eV": 2.64, "wavenumbers_cm-1": "224 226 312", "it_and_its_neighbours_Å": "S 0.00 0.00 -2.57; Al 1.74 -0.85 -1.26; Al -0.13 1.94 -1.26; Al -1.61 -1.08 -1.25; Al 0.00 0.00 -4.93"}}}, "barriers": {"rates": "By transition-state theory for one atom, at kT/h over the highest in free energy of the top and the two states, with no tunnelling or count of equivalent paths. Only that atom vibrates, harmonically and as in rev-vdW-DF2, with modes under 50 cm⁻¹ raised to that. At a top it has the two modes across its own motion.", "°C": [200, 300, 400], "from the face to the shallow state": {"route": "PET-MAD's route has 1 saddle.", "inward": {"barrier_eV": {"rev-vdW-DF2": 2.12, "RPBE": 2.47, "BEEF-vdW": 2.48, "r²SCAN+rVV10": 2.75, "range": "0.63 eV, 26% of their mean size"}, "rev-vdW-DF2_zero_point_change_to_the_top_eV": -0.02, "rev-vdW-DF2_prefactor_at_300_°C_per_s": "7.3e+12", "log10_rate_constant_per_s": {"rev-vdW-DF2": [-9.5, -5.6, -2.8], "RPBE": [-13.3, -8.7, -5.5], "BEEF-vdW": [-13.3, -8.7, -5.5], "r²SCAN+rVV10": [-16.3, -11.2, -7.6], "range": [6.8, 5.6, 4.8]}}, "outward": {"barrier_eV": {"rev-vdW-DF2": 0.11, "RPBE": 0.11, "BEEF-vdW": 0.09, "r²SCAN+rVV10": 0.1, "range": "0.02 eV, 20% of their mean size"}, "rev-vdW-DF2_zero_point_change_to_the_top_eV": -0.02, "rev-vdW-DF2_prefactor_at_300_°C_per_s": "8.4e+12", "log10_rate_constant_per_s": {"rev-vdW-DF2": [11.9, 12.1, 12.3], "RPBE": [12.0, 12.2, 12.3], "BEEF-vdW": [12.2, 12.3, 12.4], "r²SCAN+rVV10": [12.1, 12.3, 12.4], "range": [0.3, 0.2, 0.1]}}, "top_in_rev-vdW-DF2": {"depth_Å": 0.87, "height_over_the_clean_face's_outermost_atoms_Å": -0.61, "nearest_neighbours_Å": {"Al": [2.4, 2.45, 2.51, 2.52, 2.64, 2.82, 2.87]}, "bader_charge_e": -1.88, "largest_move_of_a_film_atom_Å": 1.66, "strain_energy_of_the_film_without_its_guests_on_the_structures_mesh_eV": 1.42, "wavenumbers_cm-1": "132 242", "it_and_its_neighbours_Å": "S 0.00 0.00 -0.61; Al 1.18 0.76 -2.57; Al 0.29 -1.22 1.49; Al 0.57 2.35 0.06; Al -1.70 -0.26 -2.45; Al -2.22 1.29 0.01; Al 2.68 0.34 0.20; Al 0.57 -2.17 -2.40"}, "minima_on_its_two_sides_in_rev-vdW-DF2": {"outer": {"is": "on the face", "depth_Å": -1.97, "eV_against_the_top_on_the_structures_mesh": -1.68}, "inner": {"is": "shallow", "depth_Å": 1.82, "eV_against_the_top_on_the_structures_mesh": -0.18}}}, "from the shallow state to the deep state": "Unknown, which doesn't show that it's high. On DFT's path whole planes of the film slid sideways."}, "notes_on_the_results": {"doubts": ["The shallow state has one of the film's atoms 1.3 Å off its site, so its energy includes that rearrangement.", "The deep state has one of the film's atoms 1.3 Å off its site, so its energy includes that rearrangement."]}, "run_times": ["rev-vdW-DF2 single points on a crystal at several volumes in VASP (1 atoms): 364 s on 16 vCPUs (AMD EPYC).", "RPBE single points on a crystal at several volumes in VASP (1 atoms): 19 s on 16 vCPUs (AMD EPYC).", "BEEF-vdW single points on a crystal at several volumes in VASP (1 atoms): 347 s on 16 vCPUs (AMD EPYC).", "r²SCAN+rVV10 single points on a crystal at several volumes in VASP (1 atoms): 100 s on 16 vCPUs (AMD EPYC).", "a search with the learned potential PET-MAD, 5 runs (42 to 43 atoms): 14 to 795 s each on 16 vCPUs (AMD EPYC, Intel Xeon).", "rev-vdW-DF2 relaxation of a slab in VASP, with the learned potential PET-MAD choosing the steps, 12 runs (42 to 43 atoms): 126 to 887 s each on 16 vCPUs (AMD EPYC, Intel Xeon).", "rev-vdW-DF2 single point on a slab in VASP, with Bader's charges by critic2, 5 runs (42 to 43 atoms): 259 to 492 s each on 16 vCPUs (AMD EPYC, Intel Xeon).", "RPBE, BEEF-vdW and r²SCAN+rVV10 single points on a slab in VASP, 5 runs (42 to 43 atoms): 1,169 to 1,954 s each on 16 vCPUs (AMD EPYC, Intel Xeon).", "rev-vdW-DF2 test for spin in VASP (42 atoms): 405 s on 16 vCPUs (AMD EPYC).", "rev-vdW-DF2 test for spin, force constants of a guest, and single point without it in VASP, 4 runs (43 atoms): 382 to 775 s each on 16 vCPUs (AMD EPYC, Intel Xeon).", "rev-vdW-DF2 search for a saddle in VASP, with the learned potential PET-MAD choosing the steps (43 atoms): 584 s on 16 vCPUs (AMD EPYC).", "rev-vdW-DF2 relaxations from a saddle's two sides in VASP, with the learned potential PET-MAD choosing the steps (43 atoms): 799 s on 16 vCPUs (AMD EPYC).", "rev-vdW-DF2 band between two minima in VASP, with the learned potential PET-MAD choosing the steps, 2 runs (43 atoms): 2,801 to 5,206 s each on 32 vCPUs (AMD EPYC, Intel Xeon).", "rev-vdW-DF2 relaxation of a molecule, and its single points in four functionals, in VASP, 2 runs (2 to 3 atoms): 132 to 206 s each on 16 vCPUs (AMD EPYC)."]}